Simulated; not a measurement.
{"formula": "Sc8Co2Ru", "space_group": "C2/m", "property": "electric field gradients and quadrupole couplings", "method": {"name": "r²SCAN", "program": "dft", "known_error": "In our tests on 74 crystals, 83 quadrupole couplings of various elements lay typically 10% from the measured ones, and within 25% four times in five, though small ones can be far off."}, "notes": ["The gradients are for atoms at rest. Vzz is the tensor's principal value of largest size. A coupling is the size of eQVzz/h, for the isotope's tabulated quadrupole moment Q (Stone, IAEA, INDC(NDS)-0833, 2021). A site's number counts its element's sites in the structure's order.", "The remaining notes are on the crystal's structure and ground state.", "r²SCAN puts the magnetic metals Cr, Fe and Co too low in energy beside many of their compounds, so one that has been made can seem unstable, most of all where that element is among its competing phases."], "caution": "Some of these results are doubtful; see the notes after them.", "structure": {"cell": {"a": 15.64, "b": 4.604, "c": 6.247, "beta": 108.36}, "sites": [["Sc", "4i", 0.0985, 0, 0.4601], ["Sc", "4i", 0.1719, 0, 0.9712], ["Sc", "4i", 0.3028, 0, 0.687], ["Sc", "4i", 0.4663, 0, 0.2067], ["Co", "4i", 0.3174, 0, 0.3111], ["Ru", "2a", 0, 0, 0]], "relaxed_in": "r²SCAN", "starting_structure": "a calculated one from the Alexandria database"}, "values": {"sites": {"Sc1": {"Vzz_1e21_V_per_m2": 3.85, "asymmetry": 0.57, "Vzz_axis": "at 83° to its shortest bond (to Ru)", "isotope": "45Sc", "quadrupole_coupling_size_MHz": 20.5, "highest_NQR_line_MHz": 4.24}, "Sc2": {"Vzz_1e21_V_per_m2": 1.16, "asymmetry": 0.94, "Vzz_axis": "along b", "isotope": "45Sc", "quadrupole_coupling_size_MHz": 6.19, "highest_NQR_line_MHz": 1.2}, "Sc3": {"Vzz_1e21_V_per_m2": 0.97, "asymmetry": 0.3, "Vzz_axis": "towards a neighbouring Co", "isotope": "45Sc", "quadrupole_coupling_size_MHz": 5.16, "highest_NQR_line_MHz": 1.1}, "Sc4": {"Vzz_1e21_V_per_m2": 2.43, "asymmetry": 0.42, "Vzz_axis": "at 67° to its shortest bond (to Co)", "isotope": "45Sc", "quadrupole_coupling_size_MHz": 12.9, "highest_NQR_line_MHz": 2.72}, "Co": {"Vzz_1e21_V_per_m2": -4.56, "asymmetry": 1.0, "isotope": "59Co", "quadrupole_coupling_size_MHz": 46.3, "highest_NQR_line_MHz": 8.86}, "Ru": {"Vzz_1e21_V_per_m2": -5.52, "asymmetry": 0.69, "isotope": "101Ru", "quadrupole_coupling_size_MHz": 61.3, "highest_NQR_line_MHz": 17.1}}}, "ground_state": {"method": "r²SCAN", "program": "dft", "energy_above_hull_meV_per_atom": 39, "magnetic_order": "none"}, "notes_on_the_results": {"notes": ["At Co and Ru, a coarser mesh of k-points may change the gradient by up to a quarter, or by 0.04 × 10²¹ V/m² where it is small.", "Where the asymmetry is near 1, Vzz's sign and axis say little."]}, "run_times": {"this_property": ["r²SCAN single point with electric field gradients, 2 runs (11 atoms): 20 s (432 k-points) and 30 s (960 k-points) on 16 vCPUs (AMD EPYC)."]}}